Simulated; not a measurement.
{"formula": "Ba2MgPd2Al", "space_group": "Ibam", "property": "electric field gradients and quadrupole couplings", "method": {"name": "r²SCAN+rVV10", "program": "our DFT code", "known_error": "In our tests on 74 crystals, 83 quadrupole couplings of various elements lay typically 10% from the measured ones, and within 25% four times in five, though small ones can be far off."}, "notes": ["The gradients are for atoms at rest. Vzz is the tensor's principal value of largest size. A coupling is the size of eQVzz/h, for the isotope's tabulated quadrupole moment Q (Stone, IAEA, INDC(NDS)-0833, 2021).", "The gradient at Pd is what is left of large parts that cancel. In our repeats of gradients over 0.3 × 10²¹ V/m² that passed our other checks, our DFT code's and VASP's sizes differed by over a quarter at 3 of 36 sites of Pd and 12 of 55 of Pt."], "caution": "Some of these results are doubtful; see the notes after them.", "values": {"sites": {"Ba": {"Vzz_1e21_V_per_m2": 2.89, "asymmetry": 0.22, "isotope": "137Ba", "quadrupole_coupling_size_MHz": 16.5, "highest_NQR_line_MHz": 8.3}, "Mg": {"Vzz_1e21_V_per_m2": -0.37, "asymmetry": 0.06, "isotope": "25Mg", "quadrupole_coupling_size_MHz": 1.77, "highest_NQR_line_MHz": 0.53}, "Pd": {"Vzz_1e21_V_per_m2": 3.34, "asymmetry": 0.63, "isotope": "105Pd", "quadrupole_coupling_size_MHz": 53.4, "highest_NQR_line_MHz": 15.0}, "Al": {"Vzz_1e21_V_per_m2": -0.74, "asymmetry": 0.15, "Vzz_axis": "along b", "isotope": "27Al", "quadrupole_coupling_size_MHz": 2.64, "highest_NQR_line_MHz": 0.787}}}, "structure": {"cell": {"a": 6.104, "b": 17.418, "c": 6.22}, "sites": [["Ba", "8j", 0.2509, 0.1638, 0], ["Mg", "4a", 0, 0, 0.25], ["Pd", "8j", 0.2279, 0.4157, 0], ["Al", "4b", 0.5, 0, 0.25]], "relaxed_in": "r²SCAN+rVV10", "starting_structure": "a calculated one from the Alexandria database"}, "ground_state": {"method": "r²SCAN+rVV10", "program": "our DFT code", "energy_above_hull_meV_per_atom": 36, "magnetic_order": "none"}, "notes_on_the_results": {"notes": ["By Löwdin's projections, Al's p orbital along the axis of Vzz holds 0.76 electrons, and the two across it 0.74 each on average. These counts move charge from anions to cations, so they compare only between sites with like neighbours, and to about 0.03 electron. In our tests an imbalance of under 0.2 electron followed the gradient poorly.", "At Ba, Mg and Pd, a coarser mesh of k-points may change the gradient by up to a quarter, or by 0.04 × 10²¹ V/m² where it is small."]}, "run_times": {"this_property": ["Our DFT code, r²SCAN+rVV10 single point with electric field gradients, 2 runs (12 atoms): 15 s (256 k-points) and 23 s (576 k-points) on 16 vCPUs (AMD EPYC).", "Our DFT code, r²SCAN+rVV10 single point (12 atoms, 256 k-points): 21 s on 16 vCPUs (AMD EPYC).", "Together these used 16 vCPU-minutes."]}}